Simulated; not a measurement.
{"formula": "Y2MgCu2", "space_group": "Cmmm", "property": "plasma frequency and Fermi velocity", "method": {"name": "r²SCAN", "program": "The DFT code and BoltzTraP2 26.3.1", "known_error": "In our tests on 28 metals, its plasma frequencies missed the measured ones by 13% in the median and were mostly too high, most of all in the magnets Fe and FeSn, at 1.7 and 2.6 times the measured."}, "notes": ["BoltzTraP2 interpolated the bands from 312 irreducible k-points. The sums over the Fermi surface are at 300 K, without spin–orbit coupling. The plasma frequency is Drude's, unscreened. All electrons are taken to have one mean free path λ, which isn't calculated. Correlations that make electrons heavier are left out."], "structure": {"cell": {"a": 4.214, "b": 14.289, "c": 3.637}, "sites": [["Y", "4i", 0, 0.1378, 0], ["Mg", "2c", 0.5, 0, 0.5], ["Cu", "4j", 0, 0.2992, 0.5]], "relaxed_in": "r²SCAN", "starting_structure": "a calculated one from the Alexandria database"}, "values": {"plasma_frequency_eV": 4.09, "rms_fermi_velocity_1e5_m_per_s": 4.47, "resistivity_times_mean_free_path_1e-16_ohm_m2": 14.0, "lowest_plasma_frequency_eV": 2.37, "highest_plasma_frequency_eV": 4.83, "resistivity_times_mean_free_path_along_best_axis_1e-16_ohm_m2": 9.91, "resistivity_times_mean_free_path_along_worst_axis_1e-16_ohm_m2": 34.4}, "ground_state": {"method": "r²SCAN", "program": "dft", "energy_above_hull_meV_per_atom": 0, "magnetic_order": "none"}, "notes_on_the_results": {"notes": ["The plasma frequency is 4.83 eV along a, 4.61 along c and 2.37 along b, with a root mean square of 4.09. On their own k-mesh, these sums have 0.70 states per eV and atom at the Fermi level.", "The resistivity times λ is 9.91 × 10⁻¹⁶ Ω m² along a, 11.8 along c and 34.4 along b, with a harmonic mean of 14.0."]}, "run_times": {"this_property": ["r²SCAN single point with band energies, 3 runs (5 atoms, 384 k-points): from 12 s (bands at 132 k-points) to 18 s (bands at 312 k-points) on 4 vCPUs (AMD EPYC), summing to 46 s.", "BoltzTraP2, band interpolation and Boltzmann transport, 2 runs (5 atoms, 5 bands): 5 s (132 irreducible k-points) and 5 s (312 irreducible k-points) on 4 vCPUs (AMD EPYC).", "Together these used 3.7 vCPU-minutes."]}}